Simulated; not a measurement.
{"film": "amorphous InGaZnO₄ (cooled at 3 K/ps)", "defect": "an oxygen vacancy", "method": "Plane-wave PAW DFT in VASP 6.6.1, with the potentials In_d, Ga_d_GW, Zn, O and H, at 450 eV, in a periodic amorphous cell of about 72 metal atoms, made self-consistent at the one k-point (¼, ¼, ¼). Each run begins with a rough one in PBEsol, which in a charged cell gives a BRMIX warning, as it starts from neutral atoms. Every run is a single point at a structure that r²SCAN relaxed in our DFT code, in a cell that a learned potential had quenched. A defect's structure is a minimum from a search about one site. It needn't be the lowest there, nor its charge the stable one. The cell has one defect for about 100 O, and a uniform background cancels any charge. Its O are matched to the perfect film's by the least movement, which also names any vacant site, and a distance from the defect is from the nearest of that site and its H. The O K edge is the absorption of X-rays by one O's 1s electron, in the dipole approximation, as the mean of three polarisations. The cell is made self-consistent, without spin, with a whole 1s electron or half of one taken from that O and from the cell, in the meta-GGA r²SCAN or LAK. With that density held, the empty levels are found at four special k-points. A line's energy is its level, plus the cost in total energy of the whole hole in the same functional, plus one constant for each method, which puts crystalline ZnO's highest peak at 537.6 eV, the median of seven published spectra, which span 1.1 eV. Lines are Gaussians, 1 eV wide at half height, and there are no vibrations or excitations of a second electron. Everything is for 528 to 548 eV. The edge is where the cross-section first reaches 0.25 Mb, the mean energy is weighted by it, and a peak is a maximum that stands out by 3% of the highest. An initial-state shift is the depth of r²SCAN's 1s level with no hole, less the mean in the perfect cell. For that, the levels of the half of the atoms that lie furthest from the defect are aligned with the perfect cell's. The O is the hydroxyl's, or at a vacancy the one within 4 Å whose level the vacancy changes most, up or down. It's compared with the O at the same site of the perfect film. A film's spectrum would be the mean over all its O. In, Ga and Zn count as bonded to O within 2.65, 2.35 and 2.5 Å, and to H within 2.45, 2.2 and 2.25, and H to O within 1.3.", "film's_making": "The film is modelled by 8 cubic, periodic and stoichiometric cells of 168 atoms, with no surface and no hydrogen of their own. A learned potential cooled each from a melt, at 3 K/ps from 1,900 to 700 K, at no pressure. r²SCAN relaxed the cells to zero pressure, though a cube keeps a shear stress of about 1 GPa, and aged them: it put a vacancy (neutral, and +2) or a proton at each O, or a hydride beside each metal atom, relaxed, undid that and relaxed again, and kept any form that was over 0.04 eV lower with no O–O or metal–metal bond. A wider search can still find lower ones. A sputtered or ALD film isn't made so, and its structure may differ.", "known_errors": "At three sites in r²SCAN with a whole hole, a 3×3×3 mesh in place of the four k-points changed the cross-section by 1% on average, and moved the edge and peaks by at most 0.1 eV, though a faint peak can come or go. No larger cell was tried, and no second code has repeated a spectrum.", "lab_check": "Six measured peaks of crystalline β-Ga₂O₃, In₂O₃ and Mg(OH)₂ were compared with our nearest ones. On the scale that we had fixed beforehand, from the highest peaks of ZnO and MgO, r²SCAN's with a whole hole were 1.0 eV off on average, or 30% of the peaks' spacing, which misses our bar of 15%. That matched different peaks of MgO, so after seeing the spectra we set the scale here on ZnO alone. On it the miss is 0.5 eV (15%) with a whole hole in either functional, which is no fresh test. Half a hole does as well on the oxides, but gives no separate first peak in the hydroxide. The heights weren't checked, and we found no measured spectrum of a film like these or of a defect.", "series": "O K edges: oxygen vacancies in amorphous InGaZnO₄ (cooled at 3 K/ps)", "cell": {"name": "cell 4, site 151", "atoms_with_no_defect": "In24 Ga24 Zn24 O96", "side_Å": 12.76, "film's_density_g/cm³": 5.88}, "charge": "0", "metals_about_the_vacant_site_in_the_perfect_film": "Ga2Zn", "atoms_within_4_Å_of_the_defect_or_described_below,_by_their_numbers_in_this_cell,_xyz_in_Å": "the vacant site: 0.00 0.00 0.00; Zn 60: 0.39 -0.59 1.19; Ga 45: 1.03 -0.16 -1.22; O 111: 0.77 1.41 1.50; Ga 41: -0.80 2.26 1.03; O 90: 0.58 1.30 -2.48; O 139: -2.22 -0.08 -1.92; O 76: -0.99 -0.19 2.76; O 118: 2.32 -0.92 1.71; O 117: -2.72 -1.45 0.67; O 103: 1.41 -1.57 -2.38; O 80: -2.52 1.74 0.87; Ga 27: -2.46 -1.73 -1.16; O 154: 3.04 0.40 -1.06; Zn 64: -2.83 0.09 2.00; O 163: -0.12 3.57 0.00; Ga 26: 0.12 1.27 3.37; Zn 57: -1.02 0.38 -3.45; O 159: -1.22 -3.20 -1.19; Ga 28: 0.25 3.15 -1.79; Zn 63: 3.50 0.40 0.90; O 129: -0.13 -2.82 2.48; Zn 48: 1.86 3.20 0.73; In 8: -3.15 1.71 -1.24; O 141: -1.57 2.82 -2.19; Zn 58: 2.58 -2.76 1.14", "O": "atom 129", "is": "the most changed O within 4 Å", "neighbours_(and_how_many_O_each_metal_has)": "In at 2.16 Å (6 O), In at 2.18 Å (6 O), In at 2.19 Å (6 O)", "from_the_defect_Å": 3.76, "in_the_perfect_film": "Zn at 1.97 Å (4 O), In at 2.23 Å (6 O), In at 2.26 Å (6 O), In at 2.27 Å (6 O)", "moved_from_there_Å": 0.08, "initial-state_shift_in_r²SCAN_eV": -0.3, "of_which_the_change_from_the_perfect_film_eV": -0.46, "absorption_in_the_perfect_film": {"cross-section_in_Mb_at_every_0.5_eV_from_528_eV": {"r²SCAN, whole hole": "0.00 0.00 0.00 0.00 0.00 0.02 0.06 0.19 0.50 0.96 1.24 1.16 0.81 0.54 0.51 0.59 0.65 0.69 0.73 0.74 0.67 0.62 0.65 0.66 0.60 0.53 0.47 0.40 0.34 0.34 0.34 0.32 0.30 0.29 0.29 0.31 0.33 0.35 0.38 0.39 0.40", "r²SCAN, half a hole": "0.00 0.00 0.00 0.00 0.01 0.04 0.11 0.26 0.52 0.93 1.33 1.24 0.85 0.65 0.66 0.72 0.75 0.84 0.92 0.84 0.75 0.77 0.83 0.84 0.77 0.69 0.59 0.48 0.44 0.44 0.42 0.39 0.36 0.34 0.34 0.35 0.37 0.40 0.42 0.43 0.42", "LAK, whole hole": "0.00 0.00 0.00 0.00 0.00 0.02 0.07 0.21 0.54 0.97 1.20 1.11 0.78 0.54 0.52 0.60 0.63 0.66 0.70 0.69 0.63 0.59 0.62 0.63 0.59 0.51 0.45 0.39 0.33 0.33 0.33 0.31 0.29 0.28 0.29 0.31 0.33 0.35 0.37 0.39 0.40"}, "peaks_in_eV_(and_Mb)": {"r²SCAN, whole hole": "533.1 (1.25), 537.3 (0.75), 539.3 (0.66)", "r²SCAN, half a hole": "533.1 (1.37), 537.0 (0.92), 539.2 (0.85)", "LAK, whole hole": "533.1 (1.21), 537.2 (0.70), 539.3 (0.64)"}, "edge_eV": {"r²SCAN, whole hole": 531.64, "r²SCAN, half a hole": 531.48, "LAK, whole hole": 531.59}, "mean_energy_eV": {"r²SCAN, whole hole": 538.19, "r²SCAN, half a hole": 538.28, "LAK, whole hole": 538.17}}, "absorption_with_the_defect": {"cross-section_in_Mb_at_every_0.5_eV_from_528_eV": {"r²SCAN, whole hole": "0.00 0.00 0.00 0.00 0.03 0.10 0.24 0.50 0.88 1.12 1.00 0.73 0.54 0.48 0.49 0.48 0.56 0.67 0.76 0.80 0.72 0.61 0.62 0.61 0.57 0.52 0.44 0.33 0.30 0.31 0.32 0.31 0.30 0.27 0.29 0.32 0.33 0.35 0.35 0.34 0.35", "r²SCAN, half a hole": "0.00 0.00 0.00 0.02 0.08 0.16 0.31 0.58 0.97 1.20 1.10 0.83 0.66 0.60 0.54 0.57 0.71 0.82 0.91 0.90 0.78 0.77 0.82 0.81 0.77 0.68 0.50 0.40 0.39 0.38 0.38 0.37 0.32 0.32 0.35 0.36 0.38 0.39 0.37 0.37 0.39", "LAK, whole hole": "0.00 0.00 0.00 0.00 0.04 0.11 0.25 0.52 0.88 1.07 0.96 0.72 0.55 0.50 0.49 0.48 0.55 0.64 0.72 0.76 0.68 0.58 0.59 0.60 0.55 0.50 0.43 0.32 0.29 0.31 0.32 0.31 0.30 0.27 0.29 0.32 0.33 0.35 0.35 0.34 0.35"}, "peaks_in_eV_(and_Mb)": {"r²SCAN, whole hole": "532.6 (1.12), 537.4 (0.80)", "r²SCAN, half a hole": "532.6 (1.21), 537.2 (0.92), 539.1 (0.82)", "LAK, whole hole": "532.5 (1.08), 537.4 (0.76)"}, "edge_eV": {"r²SCAN, whole hole": 531.04, "r²SCAN, half a hole": 530.83, "LAK, whole hole": 531.0}, "mean_energy_eV": {"r²SCAN, whole hole": 537.95, "r²SCAN, half a hole": 537.94, "LAK, whole hole": 537.94}}, "change_from_the_perfect_film_eV": {"edge": {"r²SCAN, whole hole": -0.6, "r²SCAN, half a hole": -0.65, "LAK, whole hole": -0.59}, "mean energy": {"r²SCAN, whole hole": -0.24, "r²SCAN, half a hole": -0.34, "LAK, whole hole": -0.22}}, "run_times": ["r²SCAN ground state, with core levels and field gradients, in VASP, 2 runs (167 to 168 atoms): 707 to 926 s each on 16 vCPUs (AMD EPYC, Intel Xeon).", "r²SCAN single point with a core hole, and its absorption at that density, in VASP, 2 runs (167 to 168 atoms): 1,572 to 1,880 s each on 16 vCPUs (Intel Xeon).", "r²SCAN single point with half a core hole, and its absorption at that density, in VASP, 2 runs (167 to 168 atoms): 1,568 to 2,556 s each on 16 vCPUs (AMD EPYC, Intel Xeon).", "LAK single point with a core hole, and its absorption at that density, in VASP, 2 runs (167 to 168 atoms): 1,635 to 2,589 s each on 16 vCPUs (AMD EPYC, Intel Xeon).", "LAK ground state, with core levels and field gradients, in VASP, 2 runs (167 to 168 atoms): 609 to 887 s each on 16 vCPUs (AMD EPYC, Intel Xeon)."]}